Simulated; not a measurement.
{"formula": "Sr2LaGaO5", "space_group": "Fmmm", "property": "point defect", "of": {"defect": "V on Ga's site"}, "method": {"name": "r²SCAN supercell at one k-point, searched from several starting structures in PBEsol, relaxed in VASP, given its energies by single points in our DFT code, corrected for its size, and set against HSE06's band edges", "program": "VASP 6.6.1 for the supercells' structures, with our DFT code for their energies, our DFT code for the band edges and the permittivity, and pydefect 0.10.1 for the correction", "known_error": "Twenty-nine levels of Ti to Cu, nearly all in tetrahedral semiconductors, were 0.2 eV from measured ones on average, but both in gaps of over 3.5 eV were 0.8 too high; formation energies were 0.5 eV off for Schottky and Frenkel pairs, nearly all in halides, and a like calculation of neutral oxygen vacancies was 0.8 eV off. All those tests but the oxygen vacancies' had VASP's energies for the supercells, and not our DFT code's. The cells weren't relaxed again in our DFT code, which would usually change the energies only slightly. A capture's relaxation and emission peak are more sensitive to that."}, "notes": ["Charges from +2 to −2 were calculated, in a supercell of 72 atoms whose images lie 9.7 Å apart. There, at one mean-value k-point, away from Γ, VASP relaxed 29 defect structures with PBEsol, and then, with r²SCAN, the best at each charge that the defect held. A relaxation stops, often at its first step in the second functional, once it is predicted to gain under 4 meV more in the first or 8 meV in the second, and that gain is counted. One that runs out of steps may have up to 50 meV left. The size correction (after Kumagai and Oba) uses a static permittivity of 36 to 53 by axis.", "The remaining notes are on the crystal's structure and ground state.", "The gap in r²SCAN is typically 20 to 30% too narrow, by our tests."], "caution": "Some of these results are doubtful; see the notes after them.", "values": {"host_band_gap_eV": 4.99, "stable_charges": [2, 1, 0, -1, -2], "transition_levels": [{"charges": "+2/+1", "above_valence_band_eV": 2.52, "below_conduction_band_eV": 2.47}, {"charges": "+1/0", "above_valence_band_eV": 3.23, "below_conduction_band_eV": 1.76}, {"charges": "0/-1", "above_valence_band_eV": 4.0, "below_conduction_band_eV": 0.99}, {"charges": "-1/-2", "above_valence_band_eV": 4.52, "below_conduction_band_eV": 0.47}], "formation_energy_with_fermi_level_at_valence_band_top_eV": {"+2": -4.52, "+1": -2.0, "0": 1.23, "-1": 5.23, "-2": 9.75}, "formation_energy_with_fermi_level_in_mid_gap_eV": 0.47, "growth_for_these_energies": {"favours_the_defect": "most", "chemical_potentials_from_elements_at_0_K_eV": {"V": -1.86, "Ga": -0.06}, "in_equilibrium_with": ["solid SrO from the Materials Project", "solid SrLaGaO₄ from the Materials Project", "solid SrGa₄ from the Materials Project", "solid La₃GaO₆ from the Materials Project", "solid Sr₃V₂O₈ from the Materials Project"]}, "unpaired_electrons": {"+2": 0, "+1": 1, "0": 2, "-1": 3, "-2": 4}, "capture_of_a_carrier": {"charge_before": 1, "captures": "hole", "zero_phonon_line_eV": 2.52, "relaxation_energy_eV": 1.15, "mean_phonon_energy_meV": 74, "huang_rhys_factor": 15.7, "classical_barrier_to_nonradiative_capture_eV": 0.4, "emission_peak_if_radiative_eV": 1.36, "emission_width_at_300_K_eV": 0.73}}, "structure": {"cell": {"a": 9.583, "b": 9.702, "c": 11.353}, "sites": [["Sr", "8f", 0.25, 0.25, 0.25], ["Sr", "8g", 0.1734, 0, 0], ["La", "8h", 0, 0.3208, 0], ["Ga", "8i", 0, 0, 0.2486], ["O", "8e", 0.25, 0.25, 0], ["O", "16m", 0, 0.1474, 0.1463], ["O", "16n", 0.1429, 0, 0.356]], "relaxed_in": "r²SCAN", "starting_structure": "a calculated one from the Materials Project"}, "ground_state": {"method": "r²SCAN", "program": "our DFT code", "energy_above_hull_meV_per_atom": 4, "magnetic_order": "none"}, "notes_on_the_results": {"notes": ["Aligned by the mean electrostatic potential, HSE06's valence-band top lies 0.73 eV below r²SCAN's, and its conduction-band bottom 0.28 eV above r²SCAN's, whose gap is 3.98 eV with the supercell's settings. Unless it is said below, a deep level stays put while those edges move, so its depth changes by that edge's shift.", "The formation energies and levels are from single points in our DFT code with r²SCAN, at the same k-point, on the structures that VASP relaxed: the perfect cell's and the defect's at charges of +2, +1, 0, −1 and −2. The elements' energies are our DFT code's too, as the chemical potentials are. The structures, the spins, the orbitals that decide which states count and the relaxation that follows a capture are VASP's. So are r²SCAN's own gap and band edges above, and the energy by which the perfect crystal traps a carrier, which therefore compares only roughly with the energies here.", "At a charge of +2, it has 4 O at 1.72 Å, where Ga had 4 O at 1.84 Å. At a charge of +1, with one unpaired electron and 96% of the atoms' spin on one V, it has 4 O at 1.79 Å, where Ga had 4 O at 1.84 Å. At a charge of 0, with two unpaired electrons and 94% of the atoms' spin on one V, it has 4 O at 1.84 to 1.90 Å, where Ga had 4 O at 1.84 Å. At a charge of −1, with three unpaired electrons and 88% of the atoms' spin on one V, it has 4 O at 1.92 to 1.97 Å, where Ga had 4 O at 1.84 Å. At a charge of −2, with four unpaired electrons and 80% of the atoms' spin on one V, it has 4 O at 1.95 to 2.07 Å, where Ga had 4 O at 1.84 Å.", "These energies put the crystal 4 meV per atom above its competing phases of other formulas, which is within the functional's error, so it is taken as level with them, which narrows the chemical potentials' range or fixes them.", "At a charge of +1 the defect can capture a hole from the valence-band top, which frees 2.52 eV. The atoms then move, by 3.4 amu^½ Å in mass-weighted distance, and give 1.15 eV to phonons, so the emission peaks at 1.36 eV. Of that relaxation, 0.36 eV is the correction for the cell's size, mostly for the ions' polarisation beyond it. The motion and its forces are only those within the cell. By the forces that set off that motion, the phonons' mean energy is 74 meV, and so the Huang–Rhys factor is 16. That makes the band 0.69 eV wide at half its height in the cold, and 0.73 eV at 300 K. The two states' parabolas cross 0.40 eV up, which is the classical barrier to capture without light. Any error in HSE06's gap passes into these energies. Stiff modes rule the phonons' mean energy, so the Huang–Rhys factor is a lower bound. This isn't the light of a transition within V's own d or f shells, which wasn't calculated. The hole is taken from its band's edge, though by this method it first traps itself in this crystal, by 0.60 eV, which would lower the zero-phonon line by as much. In our tests in GaN, this method's emission peaks were 0.15 to 0.9 eV too low.", "Where V has a partly filled d or f shell, its levels are less sure, since r²SCAN misplaces such a shell. Much of the conduction-band bottom lies on La, whose 4f levels r²SCAN misplaces, so the defect's levels are less sure than usual.", "O₂ is taken as no richer than at 1000 K and 1 bar, and all else is at 0 K. With the Fermi level less than 2.26 eV above the valence-band top, or less than 0.12 eV below the conduction-band bottom, its energy is below zero, so it would form until it had pushed the Fermi level back.", "Only the nearest neighbours are listed, so longer bonds may be left out. HSE06 often makes so wide a gap too narrow, by a few tenths of an eV or, in the widest, by over 2 eV, so levels may lie further from one edge or both than is given, and one just inside the true gap may be missed. The edges' error also passes into the formation energies of charged states, and of those with a shallow or localised carrier."]}, "run_times": {"this_property": ["Our DFT code, r²SCAN single point (18 atoms, 32 k-points): 14 s on 4 vCPUs (Intel Xeon).", "Our DFT code, HSE06 single point with band energies (18 atoms, 3×3×3 k-mesh, bands at 2 k-points): 72 s on 16 vCPUs (Intel Xeon).", "Our DFT code, r²SCAN single point with band energies (18 atoms, 75 k-points, bands at 4 k-points): 26 s on 4 vCPUs (Intel Xeon).", "Our DFT code, r²SCAN DFPT Γ-point phonons, permittivity and Born charges with their ground state (18 atoms, 32 k-points, further k-points of its own for the field's response): 35 s on 16 vCPUs (AMD EPYC).", "pydefect, finite-size charge corrections, 30 runs: 2 to 4 s each on 4 vCPUs, summing to 71 s.", "Our DFT code, r²SCAN single point, 6 runs (72 atoms, 1 k-point): from 33 s to 1.9 min (spin-polarised, charged cell) on 4 vCPUs (Intel Xeon), summing to 6.6 min.", "Its runs, timed or not, include those on the perfect crystal, and any on an element, but not those behind its hull of competing phases."]}}